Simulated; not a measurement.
{"formula": "KLuS2", "space_group": "R-3m", "property": "elastic stiffness", "method": {"name": "r²SCAN, from the stresses under strains of about 1% with the atoms relaxed, at 0 K", "program": "dft", "known_error": "In our tests of r²SCAN on semiconductors and insulators without moments, the bulk modulus was typically 6% from the measured one (167 crystals), and the shear modulus 4%, mostly too high (57)."}, "notes": ["The constants are the independent ones, in Voigt's notation, with x along a and y in the plane of a and b.", "The first three moduli are a polycrystal's, as Hill's means of Reuss's and Voigt's bounds, and they give the sound speeds and the Debye temperature. The hydrostatic bulk modulus is a single crystal's, in the limit of zero pressure. The minimum conductivity is Cahill's estimate of what vibrations alone would carry in the same solid fully disordered, at high temperature, and isn't the crystal's.", "An elastically stable crystal can still have unstable vibrations.", "The remaining notes are on the crystal's structure and ground state.", "The gap in r²SCAN is typically 20 to 30% too narrow, by our tests."], "values": {"bulk_modulus_GPa": 49.9, "shear_modulus_GPa": 33.4, "young_modulus_GPa": 82.0, "poisson_ratio": 0.23, "elastically_stable": true, "elastic_constants_GPa": {"C11": 105, "C12": 26.1, "C13": 26.0, "C33": 85.7, "C44": 31.3, "C14": 10.3}, "density_g_per_cm3": 4.68, "hydrostatic_bulk_modulus_GPa": 49.7, "bulk_modulus_bounds_GPa": [49.7, 50.1], "shear_modulus_bounds_GPa": [32.0, 34.8], "universal_anisotropy_index": 0.44, "bulk_over_shear_modulus": 1.49, "young_moduli_along_x_y_z_GPa": [88.3, 88.3, 75.4], "linear_compressibilities_along_x_y_z_per_TPa": [6.06, 6.06, 7.99], "longitudinal_sound_speed_km_per_s": 4.49, "transverse_sound_speed_km_per_s": 2.67, "mean_sound_speed_km_per_s": 2.96, "debye_temperature_K": 303, "minimum_lattice_thermal_conductivity_W_per_m_K": 0.65}, "structure": {"cell": {"a": 3.952, "c": 21.904}, "sites": [["K", "3a", 0, 0, 0], ["Lu", "3b", 0, 0, 0.5], ["S", "6c", 0, 0, 0.2331]], "relaxed_in": "r²SCAN", "starting_structure": "a measured one from the Crystallography Open Database"}, "ground_state": {"method": "r²SCAN", "program": "dft", "energy_above_hull_meV_per_atom": 0, "magnetic_order": "none"}, "run_times": {"this_property": ["r²SCAN relaxation in a fixed cell for the elastic constants, 5 runs (4 atoms, 242 k-points): from 10 s (1 step) to 21 s (3 steps) on 4 vCPUs (AMD EPYC), summing to 90 s."]}}